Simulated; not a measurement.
{"formula": "Zr2Ta3Ru", "space_group": "P6_3/mmc", "property": "optical response and colour of a metal", "method": {"name": "r²SCAN", "program": "dft", "known_error": "In our tests on 21 metals, its reflectance near 633 nm missed the measured one by 4 percentage points in the median, but by 19 to 28 in copper, TiN and AuAl₂, and in an earlier test by 38 in VN."}, "notes": ["The spectrum is that of independent particles, without local fields or spin–orbit coupling. The free electrons' damping isn't calculated, but taken as 0.1 eV. The transitions between bands are smeared by 0.1 eV, and their lifetimes, which would smooth peaks and dips, are left out.", "A reflectance is a flat surface's at normal incidence, and the colour is that of its mirror reflection in daylight. They and ε are means over polarisations. The film is free-standing and has that mean ε, and the sunlight is AM1.5G. The sphere is far smaller than the wavelength, and a value for a range is a mean over photon energy. The dip is the lowest clear local minimum from 390 to 750 nm, and its place is only rough.", "The lowest plasmon is taken as the first energy at which ε₁ rises through zero with an ε₂ under 2, or under 5 if that zero is sharp. The strongest peak of energy loss can lie far higher. Over 8 eV ε₁ often grazes zero, so the plasmon can be many eV wide, and another zero could have counted. Its energy hasn't been tested against measurement."], "structure": {"cell": {"a": 5.616, "c": 8.469}, "sites": [["Zr", "4f", "1/3", "2/3", 0.0607], ["Ta", "6h", 0.8322, 0.6644, 0.25], ["Ru", "2a", 0, 0, 0]], "relaxed_in": "r²SCAN", "starting_structure": "a guess, made by putting other elements into another crystal's structure, and relaxing or resizing it with learned potentials"}, "values": {"unscreened_plasma_energy_of_free_electrons_eV": 3.1, "least_unscreened_plasma_energy_over_polarisations_eV": 2.66, "polarisation_of_plasmon_and_onset": "across c", "lowest_plasmon_eV": 18.84, "interband_onset_eV": null, "reflectance_percent": {"450 nm": 51, "550 nm": 61, "633 nm": 65, "650 nm": 65}, "permittivity_at_633_nm": {"ε1": -7.7, "ε2": 31}, "dip_in_reflectance": {"wavelength_nm": 400, "reflectance_percent": 46}, "interband_ε2": {"0.5 eV": 67, "0.75 eV": 55, "1 eV": 52, "1.25 eV": 47, "1.5 eV": 39, "2 eV": 29, "3 eV": 15, "5 eV": 11}, "plasmonic_quality_−ε1/ε2_at_633_nm": 0.25, "colour_CIELAB": {"L*": 82, "a*": 0, "b*": 9, "C*": 9}, "sunlight_absorbed_by_an_opaque_piece_percent": 38, "daylight_through_a_10_nm_film_percent": 18, "width_of_hyperbolic_range_eV": 0.0, "absorption_of_a_small_sphere_in_water_um2_per_um3": {"400 to 700 nm": 14, "700 to 1350 nm": 3.2}, "mean_interband_ε2_from_800_to_2500_nm": 51}, "ground_state": {"method": "r²SCAN", "program": "dft", "energy_above_hull_meV_per_atom": 0, "magnetic_order": "none"}, "notes_on_the_results": {"notes": ["The free electrons' plasma energy is 3.10 eV (3.3 across c and 2.7 along c). The plasmon is given for light polarised across c, where the crystal conducts best. That polarisation's ε₁ first rises through zero at 0.53 eV, but with an ε₂ of 72 that is too damped to count as a plasmon. The lowest zero that is sharp, or has little loss, is the plasmon at 18.84 eV.", "For light polarised across c, the ε₂ of the transitions between bands is already over 1 at 0.3 eV, the lowest energy that is looked at, so no onset is given. A clear window, in which it stays under 1 just above the plasmon, is looked for only where the plasmon lies under 5 eV.", "At 633 nm, depending on the polarisation, it reflects 64% across c and 68% along c, a contrast of 4 points.", "The absorption of a small sphere of it in water has no strong, clear peak between 0.5 and 5 eV, but rises to 48 μm² per μm³ by 5 eV. The sphere's plasmon needs ε₁ near −3.5 and a small ε₂.", "From 2.88 eV to 3.70 eV, ε₁ is negative for one polarisation and positive for another, and that is the widest of several such stretches. But to count as hyperbolic it has to be larger in size than ε₂ in both, and no such range is 0.05 eV wide. Within that stretch it comes nearest at 3.48 eV, where ε is 3.0 + 16i across c and −3.6 + 20i along c."]}, "run_times": {"this_property": ["r²SCAN single point with independent-particle optics (12 atoms, 320 k-points, 208 bands, k·p interpolation between the k-points): 2.0 min on 4 vCPUs (AMD EPYC)."]}}